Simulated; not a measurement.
{"formula": "PdInTaO6", "space_group": "P4_2nm", "property": "Bader charges", "method": {"name": "r²SCAN, with Bader's analysis of the density", "program": "our DFT code", "known_error": "In our tests on over 100 crystals, our DFT code's and VASP's mean charges of an element differed by 0.01 e in the median, and by about 0.3 e at most, in perchlorates, where our DFT code's match a calculation with all the electrons."}, "notes": ["A Bader charge is not an oxidation state: in a salt it's usually smaller, and in an alloy it also counts how the atoms share the space.", "Our own script averages the atoms' charges, and gives any maximum of the density on a bond between two like atoms of a non-metal or metalloid to those atoms.", "The values leave out spin–orbit coupling.", "The remaining notes are on the crystal's structure and ground state.", "The gap of an oxide of Zn, Cd, In or tetravalent Sn in r²SCAN is often half the real one."], "structure": {"cell": {"a": 4.725, "c": 9.458}, "sites": [["Pd", "2a", 0, 0, 0], ["In", "2a", 0, 0, 0.3325], ["Ta", "2a", 0, 0, 0.6628], ["O", "4c", 0.182, 0.182, 0.8305], ["O", "4c", 0.2001, 0.2001, 0.1575], ["O", "4c", 0.2031, 0.2031, 0.5123]], "relaxed_in": "r²SCAN", "starting_structure": "a calculated one from the Alexandria database"}, "values": {"mean_charges_e": {"Pd": 1.6, "In": 2.04, "Ta": 3.04, "O": -1.11}, "mean_basin_volumes_Å3": {"Pd": 11.0, "In": 11.3, "Ta": 9.1, "O": 12.4}}, "ground_state": {"method": "r²SCAN", "program": "our DFT code", "energy_above_hull_meV_per_atom": 87, "magnetic_order": "none"}, "run_times": {"this_property": ["Our DFT code, r²SCAN single point with Bader charges (18 atoms, 192 k-points): 30 s on 4 vCPUs (AMD EPYC)."]}}